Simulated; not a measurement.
{"formula": "KWCl6", "space_group": "C2/c", "property": "band gap", "method": {"name": "HSE06, without phonons or spin–orbit coupling", "program": "dft", "known_error": "In our one test on a magnet of a 4d or 5d metal HSE06's gap was about 2 eV wider than the measured one, and in 44 magnetic insulators of 3d metals it missed by 0.7 eV on average."}, "notes": ["Spin–orbit coupling, which is left out, may change this gap.", "An atomic sphere holds only a third to three quarters of a 4d or 5d ion's spin.", "Coordinates of k are in the reciprocal axes of the conventional cell.", "The remaining notes are on the crystal's structure and ground state.", "The magnetic orders were compared without spin–orbit coupling, which is strong on W, and can change which is lowest.", "r²SCAN+U+rVV10 can choose the wrong magnetic order, or give one to a crystal that really has none.", "A U can give moments to a compound with one d electron that really has none, as it does the metal SrVO₃, and VO₂, whose ions really pair."], "caution": "The crystal's structure or ground state is in some doubt; see the notes after the results.", "structure": {"cell": {"a": 9.623, "b": 8.368, "c": 10.903, "beta": 95.78}, "sites": [["K", "4e", 0, 0.5041, 0.25], ["W", "4c", 0.25, 0.25, 0], ["Cl", "8f", 0.0285, 0.1758, 0.9199], ["Cl", "8f", 0.1813, 0.4803, 0.5101], ["Cl", "8f", 0.1899, 0.2024, 0.202]], "relaxed_in": "r²SCAN+U+rVV10 (U = 3 eV on W)", "starting_structure": "a calculated one from the Alexandria database"}, "values": {"band_gap_eV": 1.37, "gap_type": "indirect, but nearly direct", "valence_top_at": "zone-boundary point k = (0.5, 0.5, 0)", "conduction_bottom_at": "Γ", "least_direct_gap_eV": 1.39, "least_direct_gap_at": "Γ", "band_gap_with_spin_orbit_eV": null, "sizes_of_the_largest_moments_within_atomic_spheres_μB": {"W": 0.59}}, "ground_state": {"method": "r²SCAN+U+rVV10", "program": "dft", "energy_above_hull_meV_per_atom": 0, "band_gap_eV": 1.4, "band_gap_with_spin_orbit_eV": 1.38, "magnetic_order": "antiferromagnetic"}, "notes_on_the_results": {"notes": ["HSE06 with spin–orbit coupling isn't set up here for magnets. The change that the coupling makes in r²SCAN+U+rVV10 would leave a gap of 1.35 eV, but what it does to this partly filled shell there needn't hold in HSE06.", "The remaining notes are on the crystal's structure and ground state.", "The crystal's relaxation moved far from the starting structure.", "The gap in r²SCAN+U+rVV10 may be too narrow, but a U on Mo or W can also open a gap in a crystal that is really a metal."]}, "run_times": {"this_property": ["HSE06 single point with band energies, 2 runs (16 atoms, 18 k-points, spin-polarised): 39 s (bands at 9 k-points) and 62 s (bands at 7 k-points) on 16 vCPUs.", "PBEsol+U single point, 2 runs (16 atoms, 9 k-points, spin-polarised): 12 to 14 s each on 4 vCPUs (Intel Xeon).", "PBEsol+U search for the lowest filling of the orbitals (16 atoms, 9 k-points, spin-polarised, light settings): 82 s on 4 vCPUs (Intel Xeon).", "Together these used 34 vCPU-minutes."]}}